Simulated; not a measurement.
{"formula": "SrFeAlO4", "space_group": "I-4", "property": "lattice thermal conductivity", "of": {"temperature_K": 600}, "method": {"name": "the phonons' Boltzmann equation by relaxation times, with three-phonon and isotope scattering but none by spins, and wave-like tunnelling between branches, on forces from r²SCAN+U", "program": "The DFT code and phono3py 4.13, with our own scripts for the force constants", "known_error": "In our tests near 300 K, some in PBEsol, crystals that were too anharmonic for this method or had imaginary modes came out at 0.3 to 4 times the measured value."}, "notes": ["The crystal is taken as perfectly ordered, and any mixing of its elements on one kind of site, as in a solid solution, would usually lower the conductivity, and greatly if their masses differ widely.", "Wavevectors q are in the reciprocal axes of the conventional cell.", "The remaining notes are on the crystal's structure and ground state.", "In our tests on oxides, the gap in r²SCAN with a U missed measured ones by 0.5 eV on average, and was about as often too wide as too narrow.", "r²SCAN+U can choose the wrong magnetic order, or give one to a crystal that really has none."], "caution": "Some of these results are doubtful; see the notes after them.", "structure": {"cell": {"a": 5.365, "c": 7.281}, "sites": [["Sr", "2a", 0, 0, 0], ["Fe", "2c", 0, 0.5, 0.25], ["Al", "2b", 0, 0, 0.5], ["O", "8g", 0.152, 0.2333, 0.3708]], "relaxed_in": "r²SCAN+U (U = 2.5 eV on Fe)", "starting_structure": "a calculated one from the Alexandria database"}, "values": {"conductivity_W_per_m_K": null}, "ground_state": {"method": "r²SCAN+U", "program": "dft", "energy_above_hull_meV_per_atom": 108, "magnetic_order": "antiferromagnetic"}, "notes_on_the_results": {"notes": ["The conductivity isn't settled, since the fitted force constants give imaginary phonons, among them one of 11i cm⁻¹ at q = (1/9, 2/3, 0) (in the Brillouin zone of I-4), with 70% of its kinetic energy on Sr and 19% on O, so the crystal may be unstable at 0 K in this method, though the error from the fit or the k-points can be as large in a soft mode.", "With the imaginary modes simply left out, phono3py gives 1.1 W/(m K) at 600 K, as a mean over directions, with principal values from 0.84 to 1.3. That is by relaxation times and tunnelling, and without four-phonon scattering. It may be far off, and counts as no value. In our test in DFT, five real crystals with modes of up to 110i cm⁻¹ came out at 0.3 to 1.9 times their measured conductivities.", "The forces are those of the antiferromagnetic state that was calculated, at 0 K. Its spins then have less symmetry than the crystal, so the fit averages the force constants over their domains, and misses the harmonic forces by 0.7%. Heat that the spins carry is left out, and so is their scattering of phonons. That scattering would lower the lattice's part, above all where the spins are disordered. In our test at 300 K, MnF₂, MnO and MnTe, and NiO and Fe₂O₃ with a U, came out at 0.7 to 1.4 times their measured conductivities, but Cr₂O₃ at 3.4 times.", "A separate calculation of its harmonic spectrum, by frozen waves, found no imaginary mode at its own wavevectors."]}, "run_times": {"this_property": ["Drawing of randomly displaced supercells: 2 s on 4 vCPUs (Intel Xeon).", "r²SCAN+U single point, 104 runs (spin-polarised): from 9 s (56 atoms, 4 k-points) to 57 s (70 atoms, 2×2×2 k-mesh) on 16 vCPUs (Intel Xeon), summing to 42 min.", "PBEsol+U single point (14 atoms, 48 k-points, spin-polarised): 18 s on 4 vCPUs (Intel Xeon).", "PBEsol+U single point (14 atoms, 192 k-points, spin-polarised): 9 s on 16 vCPUs (Intel Xeon).", "PBEsol+U relaxation (14 atoms, 48 k-points, spin-polarised, 5 steps): 12 s on 16 vCPUs (Intel Xeon).", "PBEsol+U single point with band energies, 2 runs (14 atoms, 192 k-points, spin-polarised): 22 s (bands at 29 k-points) and 28 s (bands at 79 k-points) on 16 vCPUs (Intel Xeon).", "PBEsol+U DFPT permittivity and Born charges with their ground state (14 atoms, 75 k-points, further k-points of its own for the field's response, spin-polarised): 42 s on 16 vCPUs (AMD EPYC).", "phono3py, harmonic phonons, after a fit of force constants to given forces (7 atoms, 1,694 q-points): 39 s on 16 vCPUs (AMD EPYC).", "phono3py, phonon Boltzmann transport by relaxation times with three-phonon scattering, after a fit of force constants to given forces (7 atoms, 1,694 q-points): 2.3 min on 16 vCPUs (AMD EPYC).", "Together these used 12 vCPU-hours."]}}